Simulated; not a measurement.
{"formula": "CaY5Pd6", "space_group": "Immm", "property": "optical response and colour of a metal", "method": {"name": "r²SCAN", "program": "dft", "known_error": "In our tests on 21 metals, its reflectance near 633 nm missed the measured one by 4 percentage points in the median, but by 19 to 28 in copper, TiN and AuAl₂, and in an earlier test by 38 in VN."}, "notes": ["The spectrum is that of independent particles, without local fields or spin–orbit coupling. The free electrons' damping isn't calculated, but taken as 0.1 eV. The transitions between bands are smeared by 0.1 eV, and their lifetimes, which would smooth peaks and dips, are left out.", "A reflectance is a flat surface's at normal incidence, and the colour is that of its mirror reflection in daylight. They and ε are means over polarisations. The film is free-standing and has that mean ε, and the sunlight is AM1.5G. The sphere is far smaller than the wavelength, and a value for a range is a mean over photon energy.", "The lowest plasmon is taken as the first energy at which ε₁ rises through zero with an ε₂ under 2, or under 5 if that zero is sharp. The strongest peak of energy loss can lie far higher. Over 8 eV ε₁ often grazes zero, so the plasmon can be many eV wide, and another zero could have counted. Its energy hasn't been tested against measurement."], "values": {"unscreened_plasma_energy_of_free_electrons_eV": 5.28, "least_unscreened_plasma_energy_over_polarisations_eV": 4.93, "polarisation_of_plasmon_and_onset": "along b", "lowest_plasmon_eV": 10.2, "interband_onset_eV": null, "reflectance_percent": {"450 nm": 35, "550 nm": 51, "633 nm": 64, "650 nm": 64}, "permittivity_at_633_nm": {"ε1": -8.0, "ε2": 9.1}, "interband_ε2": {"0.5 eV": 24, "0.75 eV": 6.8, "1 eV": 7.3, "1.25 eV": 14, "1.5 eV": 14, "2 eV": 7.9, "3 eV": 5.6, "5 eV": 9.6}, "plasmonic_quality_−ε1/ε2_at_633_nm": 0.88, "colour_CIELAB": {"L*": 77, "a*": 6, "b*": 18, "C*": 19}, "sunlight_absorbed_by_an_opaque_piece_percent": 38, "daylight_through_a_10_nm_film_percent": 50, "width_of_hyperbolic_range_eV": 0.0, "absorption_of_a_small_sphere_in_water_um2_per_um3": {"400 to 700 nm": 34, "700 to 1350 nm": 7.5}, "mean_interband_ε2_from_800_to_2500_nm": 11}, "structure": {"cell": {"a": 4.954, "b": 6.998, "c": 14.857}, "sites": [["Ca", "2a", 0, 0, 0], ["Y", "2d", 0.5, 0, 0.5], ["Y", "4i", 0, 0, 0.3316], ["Y", "4j", 0.5, 0, 0.1619], ["Pd", "4h", 0, 0.2321, 0.5], ["Pd", "8l", 0, 0.2596, 0.1728]], "relaxed_in": "r²SCAN", "starting_structure": "a calculated one from the Alexandria database"}, "ground_state": {"method": "r²SCAN", "program": "dft", "energy_above_hull_meV_per_atom": 20, "magnetic_order": "none"}, "notes_on_the_results": {"notes": ["The free electrons' plasma energy is 5.28 eV (5.2 along a, 5.7 along b and 4.9 along c). The plasmon is given for light polarised along b, where the crystal conducts best. That polarisation's ε₁ first rises through zero at 2.90 eV, but with an ε₂ of 5.8 that is too damped to count as a plasmon. The lowest zero that is sharp, or has little loss, is the plasmon at 10.20 eV.", "Up to 8 eV, the mean ε₂ of the transitions between bands has local peaks of 15 at 1.4 eV and 9.6 at 5.0 eV. For light polarised along b, the ε₂ of the transitions between bands is already over 1 at 0.3 eV, the lowest energy that is looked at, so no onset is given. A clear window, in which it stays under 1 just above the plasmon, is looked for only where the plasmon lies under 5 eV.", "Between 0.5 and 5 eV, a small sphere of it in water absorbs with its most prominent peak at 3.12 eV, where its cross-section for each volume is 40 μm² per μm³ and ε is 0.32 + 5.4i for the polarisation that absorbs most. The sphere's plasmon needs ε₁ near −3.5 and a small ε₂.", "From 5.61 eV to 5.69 eV, ε₁ is negative for one polarisation and positive for another. But to count as hyperbolic it has to be larger in size than ε₂ in both, and no such range is 0.05 eV wide. Within that stretch it comes nearest at 5.63 eV, where ε is −0.17 + 8.9i along a, −0.09 + 8.6i along b and 0.16 + 8.5i along c."]}, "run_times": {"this_property": ["r²SCAN single point with independent-particle optics (12 atoms, 240 k-points, 120-point k-mesh for the optics, 224 bands, k·p interpolation between the k-points): 2.5 min on 4 vCPUs (AMD EPYC)."]}}